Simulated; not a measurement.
{"formula": "CaMn5Cl12", "space_group": "C2/m", "property": "magnetic ordering temperature, exchange couplings and magnons", "method": {"name": "r²SCAN+U+rVV10 (U = 1.7 eV on Mn) fit to collinear orders' energies, with a classical Monte Carlo", "program": "The DFT code and UppASD 6.0.2", "known_error": "On oxides and fluorides with a U it was mostly too low, and came within a quarter of the measured ordering temperature for 7 of 9 in our first test but only 1 of 11 in a second, where it gave 0.1 to 2 times the measured one, and it was far too high for a ferromagnetic iodide."}, "notes": ["These values belong to the calculated collinear order, which may well not be the real one, and another order would have others.", "The couplings are from the energies of collinear orders, with the relaxed crystal held. 25 runs were made, in cells of up to 36 atoms. The k-meshes have 12 to 24 points.", "In a ferrimagnet the Curie–Weiss temperature describes only the susceptibility far above the transition, and says little about the transition itself.", "The Curie–Weiss temperature is much rougher than an ordering temperature, and can have the wrong sign where couplings compete.", "A coupling's neighbours are the number of such pairs that an atom of its first site has, on average.", "With the same couplings, quantum spins S would have mean-field and Curie–Weiss temperatures (S + 1)/S times as large as these classical ones.", "With a U the couplings and magnons may still be too strong. Classical spins order too low, which can hide that in the temperature.", "An element's sites are numbered as they come in the structure.", "The remaining notes are on the crystal's structure and ground state.", "In our tests on five chlorides and bromides, the gap in r²SCAN with a U was up to 1.5 eV too narrow.", "r²SCAN+U+rVV10 can choose the wrong magnetic order, or give one to a crystal that really has none."], "caution": "Some of these results are doubtful; see the notes after them.", "values": {"curie_temperature_K": 13, "mean_field_temperature_K": 21, "curie_weiss_temperature_K": 17, "model_keeps_the_order": true, "magnon_bandwidth_meV": 3.4, "mean_spins_with_what_they_induce_μB": {"Mn1": 5.0, "Mn2": 5.0, "Mn3": 5.0}, "chief_couplings": [{"pair": "Mn1–Mn3", "distance_Å": 3.75, "neighbours": 4, "spins": "parallel", "J_meV": 1.0}, {"pair": "Mn1–Mn3", "distance_Å": 3.75, "neighbours": 2, "spins": "parallel", "J_meV": 0.64}, {"pair": "Mn2–Mn2", "distance_Å": 3.75, "neighbours": 2, "spins": "parallel", "J_meV": 1.2}, {"pair": "Mn2–Mn2", "distance_Å": 3.75, "neighbours": 1, "spins": "parallel", "J_meV": 0.83}, {"pair": "Mn2–Mn2", "distance_Å": 6.49, "neighbours": 2, "spins": "parallel", "J_meV": 0.2}, {"pair": "Mn3–Mn3", "distance_Å": 3.75, "neighbours": 2, "spins": "parallel", "J_meV": 0.99}, {"pair": "Mn3–Mn3", "distance_Å": 3.75, "neighbours": 1, "spins": "parallel", "J_meV": 0.49}, {"pair": "Mn3–Mn3", "distance_Å": 6.49, "neighbours": 2, "spins": "parallel", "J_meV": -0.17}, {"pair": "Mn1–Mn2", "distance_Å": 6.2, "neighbours": 4, "spins": "opposed", "J_meV": -0.04}, {"pair": "Mn2–Mn3", "distance_Å": 6.2, "neighbours": 2, "spins": "opposed", "J_meV": -0.11}, {"pair": "Mn2–Mn3", "distance_Å": 6.2, "neighbours": 2, "spins": "opposed", "J_meV": 0.06}, {"pair": "Mn2–Mn3", "distance_Å": 7.24, "neighbours": 2, "spins": "opposed", "J_meV": -0.09}, {"pair": "Mn1–Mn1", "distance_Å": 6.49, "neighbours": 2, "spins": "parallel", "J_meV": 0.68}]}, "structure": {"cell": {"a": 6.492, "b": 11.245, "c": 11.813, "beta": 100.55}, "sites": [["Ca", "2a", 0, 0, 0], ["Mn", "2d", 0, 0.5, 0.5], ["Mn", "4g", 0, 0.3334, 0], ["Mn", "4h", 0, 0.1666, 0.5], ["Cl", "4i", 0.1268, 0, 0.3816], ["Cl", "4i", 0.3124, 0, 0.8769], ["Cl", "8j", 0.1279, 0.3336, 0.3829], ["Cl", "8j", 0.2177, 0.1767, 0.1232]], "relaxed_in": "r²SCAN+U+rVV10 (U = 1.7 eV on Mn)", "starting_structure": "a calculated one from the Alexandria database"}, "ground_state": {"method": "r²SCAN+U+rVV10", "program": "dft", "energy_above_hull_meV_per_atom": 12, "magnetic_order": "ferrimagnetic", "kind_of_order_is_decided_in_this_method": false}, "notes_on_the_results": {"notes": ["They are fitted to E = −Σ J e·e over pairs of unit vectors, so a positive J favours parallel spins. There are 16 couplings, out to 7.2 Å, which take in those of longer bonds. Of the couplings, 3 are too small to tell from none, and taken as none. The fit has no separate term for 2 bonds within that reach, the shortest at 7.24 Å, so their couplings are either missing or taken in by others. The fit misses the energies by 0.04 meV per spin, where those energies span 3.7 meV per spin. With only 7 of the couplings it misses by 0.12, so the others may be standing in for something else, and the results are rough.", "All of one atom's couplings add up to: Mn1 +6.81, Mn2 +4.00, Mn3 +5.07 meV. In such a sum each counts as positive where it favours this order. In the model, parallel spins lie 0.29 meV per spin above this order, with the structure held.", "In the model this order is stable against every small turn, so no spiral, canting or other order lies lower.", "The magnons are from linear spin-wave theory without anisotropy, and the long waves' energy doesn't go as the square of their wavevector, so no stiffness is given for them.", "The remaining notes are on the crystal's structure and ground state.", "The magnetic order is undecided, since the lowest states are too close to rank with confidence."]}, "run_times": {"this_property": ["r²SCAN+U+rVV10 single point, 25 runs (spin-polarised): from 9 s (18 atoms, 24 k-points) to 72 s (36 atoms, 12 k-points) on 16 vCPUs, summing to 9.4 min.", "UppASD, classical Heisenberg Monte Carlo temperature scan with the model's ground state and spin waves (5 spins and 33 couplings per cell, supercells of some thousands of spins): 29 s on 16 vCPUs (AMD EPYC).", "Together these used 2.6 vCPU-hours."]}}